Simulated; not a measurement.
{"series": "Reduction of Fe(III) with n × cyanide, at a net charge of +3 − n, to Fe(II), with no proton", "what_changes": "the number of ligands, n", "about": "These values are gathered from the members' own records, and the series may have further members that aren't given here. A pair of members is compared in the methods that have both. The methods disagree on it if two put it in opposite orders, each by more than any stated margin, and it's otherwise too close to tell if one is within that margin. Signs are counted likewise. A percentage is null where the mean size is within the margin. Agreement between methods doesn't show that they're right.", "quantities": [{"quantity": "standard potential against the hydrogen electrode, in V, with 12 outer waters", "methods_and_checks": ["Single points in def2-TZVPD and SMD water, with any CCSD(T) in a local approximation (DLPNO) and near its basis limit, on B3LYP-D4's structures and vibrations of the lowest forms that a learned potential proposed, at 25 °C. Any CCSD(T) has ωB97M-V's outer waters. All methods share their arrangements, which scatter by about 6 kJ/mol a solute, so small differences between members may be chance. Against 76 potentials that were measured, or follow from measured constants, ωB97M-V's values with 12 outer waters were 0.20 V off on average (34% of their mean size), with a mean error of +0.12. The other methods' average misses were: PBE0-D3(BJ) 0.19, r²SCAN-D4 0.31, CCSD(T) 0.08 (on 12). Between like-charged cases that differ only in the ion or the ligand, the 104 changes were off by 35% of their measured mean size, and 96% of the 83 of 0.2 V or more had the right sign. Within one oxidation state, the 46 changes were off by 14% of their measured mean size, and 100% of the 35 of 0.2 V or more had the right sign. The check of ωB97M-V, whose marks were 0.3 V, 50% and 85%, was passed."], "members": [{"member": "n = 1", "note": "[Fe(CN)(H₂O)₅]²⁺ + e⁻ ⇌ [Fe(CN)(H₂O)₅]⁺. Its record lists a doubt.", "ωB97M-V": 0.92, "PBE0-D3(BJ)": 0.84, "r²SCAN-D4": 0.38}, {"member": "n = 2", "note": "[Fe(CN)₂(H₂O)₄]⁺ + e⁻ ⇌ [Fe(CN)₂(H₂O)₄].", "ωB97M-V": 0.99, "PBE0-D3(BJ)": 1.11, "r²SCAN-D4": 0.2}, {"member": "n = 3", "note": "[Fe(CN)₃(H₂O)₃] + e⁻ ⇌ [Fe(CN)₃(H₂O)₃]⁻. Its record lists a doubt.", "ωB97M-V": 0.61, "PBE0-D3(BJ)": 0.68, "r²SCAN-D4": -0.24}, {"member": "n = 4", "note": "[Fe(CN)₄(H₂O)₂]⁻ + e⁻ ⇌ [Fe(CN)₄(H₂O)₂]²⁻. Its record lists a doubt.", "ωB97M-V": 0.47, "PBE0-D3(BJ)": 0.45, "r²SCAN-D4": 0.47}, {"member": "n = 5", "note": "[Fe(CN)₅(H₂O)]²⁻ + e⁻ ⇌ [Fe(CN)₅(H₂O)]³⁻. Its record lists a doubt.", "ωB97M-V": 0.34, "PBE0-D3(BJ)": 0.38, "r²SCAN-D4": 0.44}, {"member": "n = 6", "note": "[Fe(CN)₆]³⁻ + e⁻ ⇌ [Fe(CN)₆]⁴⁻. Its record lists a doubt.", "ωB97M-V": 0.33, "PBE0-D3(BJ)": 0.44, "r²SCAN-D4": 0.62}], "agreement": {"margin": 0.05, "all methods": {"on_each_member's_sign": {"agree": 5, "disagree": 1}, "on_each_pair's_order": {"agree": 2, "disagree": 11, "too_close_to_tell": 2}}, "PBE0-D3(BJ) against ωB97M-V": {"on_each_member's_sign": {"agree": 6, "disagree": 0}, "on_each_pair's_order": {"agree": 13, "disagree": 0, "too_close_to_tell": 2}, "mean_difference": 0.04, "mean_absolute_difference_as_percent_of_the_mean_size": 12.0, "mean_absolute_difference_in_changes_between_members_as_percent_of_their_mean_size": 27.4}, "r²SCAN-D4 against ωB97M-V": {"on_each_member's_sign": {"agree": 5, "disagree": 1}, "on_each_pair's_order": {"agree": 2, "disagree": 11, "too_close_to_tell": 2}, "mean_difference": -0.298, "mean_absolute_difference_as_percent_of_the_mean_size": 70.2, "mean_absolute_difference_in_changes_between_members_as_percent_of_their_mean_size": 172.0}}}, {"quantity": "standard potential against the hydrogen electrode, in V, with no outer waters", "methods_and_checks": ["Single points in def2-TZVPD and SMD water, with any CCSD(T) in a local approximation (DLPNO) and near its basis limit, on B3LYP-D4's structures and vibrations of the lowest forms that a learned potential proposed, at 25 °C. Each species' form was chosen by ωB97M-V, allowing for outer waters, and so needn't be its lowest without them, or in another method. Against 76 potentials that were measured, or follow from measured constants, ωB97M-V's values with no outer waters were 0.47 V off on average (83% of their mean size), with a mean error of +0.43. The other methods' average misses were: PBE0-D3(BJ) 0.36, r²SCAN-D4 0.27, LC-ωPBE-D3(BJ) 0.44, CCSD(T) 0.29 (on 12). Between like-charged cases that differ only in the ion or the ligand, the 104 changes were off by 29% of their measured mean size, and 99% of the 83 of 0.2 V or more had the right sign. Within one oxidation state, the 46 changes were off by 18% of their measured mean size, and 100% of the 35 of 0.2 V or more had the right sign. The check of ωB97M-V, whose marks were 0.3 V, 50% and 85%, was missed."], "members": [{"member": "n = 1", "note": "[Fe(CN)(H₂O)₅]²⁺ + e⁻ ⇌ [Fe(CN)(H₂O)₅]⁺. Its record lists a doubt.", "ωB97M-V": 1.78, "PBE0-D3(BJ)": 1.47, "r²SCAN-D4": 1.05, "LC-ωPBE-D3(BJ)": 1.75}, {"member": "n = 2", "note": "[Fe(CN)₂(H₂O)₄]⁺ + e⁻ ⇌ [Fe(CN)₂(H₂O)₄].", "ωB97M-V": 1.6, "PBE0-D3(BJ)": 1.5, "r²SCAN-D4": 0.67, "LC-ωPBE-D3(BJ)": 1.29}, {"member": "n = 3", "note": "[Fe(CN)₃(H₂O)₃] + e⁻ ⇌ [Fe(CN)₃(H₂O)₃]⁻. Its record lists a doubt.", "ωB97M-V": 0.89, "PBE0-D3(BJ)": 0.72, "r²SCAN-D4": -0.15, "LC-ωPBE-D3(BJ)": 0.48}, {"member": "n = 4", "note": "[Fe(CN)₄(H₂O)₂]⁻ + e⁻ ⇌ [Fe(CN)₄(H₂O)₂]²⁻. Its record lists a doubt.", "ωB97M-V": 0.45, "PBE0-D3(BJ)": 0.17, "r²SCAN-D4": 0.2, "LC-ωPBE-D3(BJ)": 0.23}, {"member": "n = 5", "note": "[Fe(CN)₅(H₂O)]²⁻ + e⁻ ⇌ [Fe(CN)₅(H₂O)]³⁻. Its record lists a doubt.", "ωB97M-V": 0.18, "PBE0-D3(BJ)": -0.09, "r²SCAN-D4": 0.05, "LC-ωPBE-D3(BJ)": -0.04}, {"member": "n = 6", "note": "[Fe(CN)₆]³⁻ + e⁻ ⇌ [Fe(CN)₆]⁴⁻. Its record lists a doubt.", "ωB97M-V": 0.02, "PBE0-D3(BJ)": -0.2, "r²SCAN-D4": -0.02, "LC-ωPBE-D3(BJ)": -0.16}], "agreement": {"margin": 0.05, "all methods": {"on_each_member's_sign": {"agree": 3, "disagree": 2, "too_close_to_tell": 1}, "on_each_pair's_order": {"agree": 11, "disagree": 3, "too_close_to_tell": 1}}, "PBE0-D3(BJ) against ωB97M-V": {"on_each_member's_sign": {"agree": 4, "disagree": 1, "too_close_to_tell": 1}, "on_each_pair's_order": {"agree": 14, "disagree": 0, "too_close_to_tell": 1}, "mean_difference": -0.225, "mean_absolute_difference_as_percent_of_the_mean_size": 27.4, "mean_absolute_difference_in_changes_between_members_as_percent_of_their_mean_size": 10.6}, "r²SCAN-D4 against ωB97M-V": {"on_each_member's_sign": {"agree": 3, "disagree": 1, "too_close_to_tell": 2}, "on_each_pair's_order": {"agree": 12, "disagree": 3}, "mean_difference": -0.52, "mean_absolute_difference_as_percent_of_the_mean_size": 63.4, "mean_absolute_difference_in_changes_between_members_as_percent_of_their_mean_size": 58.4}, "LC-ωPBE-D3(BJ) against ωB97M-V": {"on_each_member's_sign": {"agree": 4, "disagree": 0, "too_close_to_tell": 2}, "on_each_pair's_order": {"agree": 15, "disagree": 0}, "mean_difference": -0.228, "mean_absolute_difference_as_percent_of_the_mean_size": 27.8, "mean_absolute_difference_in_changes_between_members_as_percent_of_their_mean_size": 17.0}}}]}